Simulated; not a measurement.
{"formula": "Ag2CdSiTeSe3", "space_group": "Cm", "property": "dielectric response", "method": {"name": "r²SCAN perturbation theory for the field, and r²SCAN+rVV10 finite displacements for the vibrations, at 0 K", "program": "dft"}, "notes": ["In our tests on crystals that have gaps under 1.5 eV and no Pb or Bi, the electronic permittivity was up to 40% off.", "The indices and the reflectance, at normal incidence, hold well below the gap and above the vibrations, and the polarisability is by Clausius and Mossotti's relation. A single permittivity is a mean over directions, and the single index and the reflectance follow from the mean electronic permittivity. The principal indices are listed lowest first, and the birefringence is their spread.", "Tensors have x along a and y in the plane of a and b, and a Born tensor is that of the atom at its site's listed position, with a row for each direction of the field. An element's sites are numbered in the structure's order.", "The listed frequencies are harmonic, at Γ and transverse, with each degenerate set given once. Stability away from Γ wasn't calculated.", "The static permittivity is for a cell that keeps its shape, so it leaves out any part from a piezoelectric strain.", "The values leave out spin–orbit coupling.", "The remaining notes are on the crystal's structure and ground state.", "r²SCAN+rVV10 puts Cu's and Ag's filled d levels too high, so such a compound's gap is typically 0.6 to 1.1 eV too narrow, and can close."], "caution": "Some of these results are doubtful; see the notes after them.", "values": {"static_permittivity": 10.7, "electronic_permittivity": 7.74, "ionic_permittivity": 2.91, "refractive_index": 2.78, "principal_refractive_indices": [2.748, 2.765, 2.833], "birefringence": 0.085, "reflectance_below_the_gap": 0.222, "electronic_polarisability_Å3_per_formula_unit": 35.1, "static_permittivity_tensor": [[11.1, 0, 0.22], [0, 11.2, 0], [0.22, 0, 9.72]], "electronic_permittivity_tensor": [[7.81, 0, 0.19], [0, 7.55, 0], [0.19, 0, 7.86]], "born_charges_e": [{"site": "Ag", "mean": 1.17, "tensor": [[1.16, 0.09, -0.03], [-0.06, 1.07, 0.09], [0.07, 0.04, 1.28]]}, {"site": "Cd", "mean": 2.38, "tensor": [[2.77, 0, -0.07], [0, 2.77, 0], [-0.02, 0, 1.61]]}, {"site": "Si", "mean": 2.67, "tensor": [[2.69, 0, 0.07], [0, 2.71, 0], [-0.09, 0, 2.59]]}, {"site": "Te", "mean": -1.47, "tensor": [[-2.23, 0, -0.3], [0, -0.76, 0], [-0.34, 0, -1.41]]}, {"site": "Se1", "mean": -1.96, "tensor": [[-2.93, 0, 0.57], [0, -1.19, 0], [0.4, 0, -1.76]]}, {"site": "Se2", "mean": -1.98, "tensor": [[-1.31, -0.17, -0.1], [0, -2.83, -0.54], [-0.05, -0.46, -1.8]]}], "infrared_active_frequencies_cm-1": [22, 27, 37, 57, 61, 66, 115, 120, 128, 139, 145, 152, 164, 166, 174, 179, 184, 204, 356, 372, 407], "permittivity_that_each_adds": [0.02, 0.1, 0.05, 0.06, 0.1, 0.06, 0.28, 0.59, 0.56, 0.05, 0.06, 0.04, 0.03, 0.12, 0.13, 0.05, 0.01, 0.0, 0.22, 0.22, 0.17], "other_optical_frequencies_cm-1": [], "highest_polar_longitudinal_frequency_cm-1": 420}, "structure": {"cell": {"a": 8.453, "b": 8.272, "c": 7.328, "beta": 124.04}, "sites": [["Ag", "4b", 0, 0.2284, 0], ["Cd", "2a", 0.4725, 0, 0.4823], ["Si", "2a", 0.965, 0, 0.4795], ["Te", "2a", 0.3234, 0, 0.7419], ["Se", "2a", 0.8543, 0, 0.7006], ["Se", "4b", 0.3675, 0.2787, 0.2518]], "relaxed_in": "r²SCAN+rVV10", "starting_structure": "a calculated one from the Open Quantum Materials Database"}, "ground_state": {"method": "r²SCAN+rVV10", "program": "dft", "energy_above_hull_meV_per_atom": 62, "magnetic_order": "none"}, "notes_on_the_results": {"notes": ["The least direct gap is only 0.73 eV in r²SCAN, whose gaps are usually too narrow, so the electronic permittivity and the figures that follow from it may be too large. In our tests r²SCAN's ε∞ was 7% above measurement in GaAs, but 29% in Cu₂O, whose band edge has d states.", "Of the 2.91 that the ions add to the mean permittivity, 0.59 comes from the vibration at 120 cm⁻¹ (kinetic energy 36% Ag, 23% Te, 20% Cd and 19% Se), 0.56 from that at 128 cm⁻¹ (35% Ag, 33% Se and 24% Cd) and 0.28 from that at 115 cm⁻¹ (51% Ag and 35% Te). The lowest vibration that adds 0.1 or more is at 61 cm⁻¹ (76% Ag and 20% Se), and adds 0.10. The polar vibrations' mean frequency, weighted by what each adds and taken over inverse squares, is 91 cm⁻¹. That leaves out those under 27 cm⁻¹, which together add only 0.02.", "The lowest optical vibration's kinetic energy is 35% Cd, 32% Ag and 25% Se, and the highest one's 84% Si and 15% Se."], "on_the_method": {"known_error": "In our tests against measurements, in r²SCAN, electronic permittivities over 5, in transition metals' compounds, were typically 16% too high (12 crystals), and static ones under 20 in those compounds were 13% off (10, mostly measured at room temperature)."}}, "run_times": {"this_property": ["r²SCAN+rVV10 finite-difference Γ-point phonons with their ground state (8 atoms, 180 k-points): 3.7 min on 16 vCPUs (AMD EPYC).", "r²SCAN DFPT permittivity and Born charges with their ground state (8 atoms, 180 k-points, further k-points of its own for the field's response): 2.5 min on 16 vCPUs (AMD EPYC).", "Together these used 99 vCPU-minutes."]}}